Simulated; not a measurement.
{"formula": "NiZn", "space_group": "P4/mmm", "property": "phonon spectrum", "method": {"name": "harmonic phonons by finite displacements in r²SCAN", "program": "The DFT code for the forces and phonopy 4.13 for the interpolation, with our own scripts for the force constants and sums", "known_error": "In our tests on crystals that r²SCAN makes metals without moments, the entropy at 298 K was typically 2% from the measured one and at worst 13% too low (13 crystals), the highest optical frequency at Γ, without any longitudinal shift, typically 4% and at worst 14% (14), and the zone's boundary wasn't tested."}, "notes": ["The force constants are from frozen waves at 18 distinct wavevectors, on a superlattice that is at least 10 Å across.", "The electrons are smeared by 0.15 eV, which weakens any anomaly that comes from the Fermi surface.", "The sums over the modes are given whether or not the crystal survives to each temperature, and leave out anharmonicity, thermal expansion and the electrons' part.", "The k-points can move a metal's low modes far: in our tests a denser mesh raised one by half in one metal, and made a large imaginary one real in another.", "An instability that the Fermi surface causes between the calculated wavevectors could be missed, as could a weak one to a uniform strain.", "The Debye temperature is that of a Debye spectrum with the same mean frequency, and can lie far from the usual one, which rests on the sound waves.", "The dispersion's lines are in the reciprocal axes of the conventional cell, and run from Γ up to the wave that doubles the primitive cell. A point with * is interpolated, which is least sure for the lowest branches, and can make a real mode imaginary."], "caution": "The crystal's structure or ground state is in some doubt; see the notes after the results.", "values": {"has_imaginary_modes": false, "highest_frequency_cm-1": 278, "optical_frequencies_at_gamma_cm-1": [226, 226, 264], "frequencies_at_zone_boundary_cm-1": {"R": [63, 95, 156, 174, 272, 278], "M": [136, 136, 177, 221, 271, 271], "X": [159, 173, 185, 200, 212, 231], "Z": [162, 162, 167, 167, 193, 212], "A": [189, 189, 206, 206, 216, 216]}, "dispersion_cm-1": {"(ζ, 0, 0)": {"ζ = 0": [0, 0, 0, 226, 226, 264], "ζ = 1/8*": [46, 57, 79, 222, 230, 258], "ζ = 1/4": [91, 110, 145, 211, 235, 244], "ζ = 3/8*": [131, 155, 192, 192, 223, 236], "ζ = 1/2": [159, 173, 185, 200, 212, 231]}, "(ζ, ζ, 0)": {"ζ = 0": [0, 0, 0, 226, 226, 264], "ζ = 1/8*": [57, 78, 113, 218, 232, 254], "ζ = 1/4": [102, 141, 191, 202, 231, 247], "ζ = 3/8*": [127, 154, 175, 216, 255, 263], "ζ = 1/2": [136, 136, 177, 221, 271, 271]}, "(0, 0, ζ)": {"ζ = 0": [0, 0, 0, 226, 226, 264], "ζ = 1/8*": [48, 48, 59, 222, 222, 261], "ζ = 1/4": [92, 92, 113, 210, 210, 252], "ζ = 3/8*": [132, 132, 161, 191, 191, 234], "ζ = 1/2": [162, 162, 167, 167, 193, 212]}}, "density_of_states": {"bin_width_cm-1": 20, "percent_of_modes": [0, 0, 1, 3, 4, 6, 9, 11, 12, 11, 11, 9, 18, 4]}, "mean_frequency_cm-1": 183, "mean_frequency_by_element_cm-1": {"Ni": 185, "Zn": 182}, "debye_temperature_of_the_mean_frequency_K": 352, "widest_gap_cm-1": 0, "zero_point_energy_meV_per_atom": 34.1, "vibrational_free_energy_meV_per_atom": {"50 K": 34, "100 K": 31, "200 K": 15, "298 K": -11, "600 K": -135, "1000 K": -359}, "vibrational_entropy_J_per_K_mol_atoms": {"50 K": 1.9, "100 K": 8.6, "200 K": 21.4, "298 K": 30.3, "600 K": 47.1, "1000 K": 59.7}, "isochoric_heat_capacity_J_per_K_mol_atoms": {"50 K": 5.1, "100 K": 14.5, "200 K": 21.4, "298 K": 23.3, "600 K": 24.5, "1000 K": 24.8}, "isochoric_specific_heat_at_298_K_J_per_g_K": 0.375, "mean_on_site_force_constant_N_per_m": {"Ni": 129, "Zn": 139}, "rms_displacement_along_one_axis_at_298_K_Å": {"Ni": 0.078, "Zn": 0.076}, "rms_displacement_along_one_axis_at_0_K_Å": {"Ni": 0.042, "Zn": 0.04}, "rms_displacement_by_axis_at_298_K_Å": {"Ni": {"c": 0.081, "perpendicular to c": 0.077}, "Zn": {"c": 0.081, "perpendicular to c": 0.074}}}, "structure": {"cell": {"a": 2.692, "c": 3.192}, "sites": [["Ni", "1a", 0, 0, 0], ["Zn", "1d", 0.5, 0.5, 0.5]], "relaxed_in": "r²SCAN", "starting_structure": "a measured one from the Crystallography Open Database"}, "ground_state": {"method": "r²SCAN", "program": "dft", "energy_above_hull_meV_per_atom": 0, "magnetic_order": "none"}, "notes_on_the_results": {"notes": ["The zone's boundary is listed only where a wave doubles the cell. The softest mode there has 55% of its kinetic energy on Zn and 45% on Ni.", "The spectrum has no gap wider than 6 cm⁻¹.", "The remaining notes are on the crystal's structure and ground state.", "Its volume ends 5% smaller than in the measured structure from which it began, which is beyond the usual error."]}, "run_times": {"this_property": ["r²SCAN single point (2 atoms, 9,600 k-points): 13 s on 4 vCPUs (AMD EPYC).", "r²SCAN single point, 25 runs: from 16 s (4 atoms, 4,800 k-points) to 70 s (8 atoms, 2,400 k-points) on 16 vCPUs (AMD EPYC), summing to 18 min.", "phonopy, phonon spectrum and thermal properties from given force constants (2 atoms): 2 s on 4 vCPUs (AMD EPYC).", "phonopy, phonon density of states from given force constants (2 atoms): 2 s on 4 vCPUs (AMD EPYC).", "phonopy, phonon dispersion from given force constants (2 atoms): 1 s on 4 vCPUs (AMD EPYC).", "Together these used 4.9 vCPU-hours."]}}